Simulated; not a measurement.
{"series": "Knocking O off bare rutile TiO₂(110), from atom 120", "what_changes": "the kick's angle from the normal, at one azimuth", "about": "These values are gathered from the members' own records, and the series may have further members that aren't given here. A pair of members is compared in the methods that have both. The methods disagree on it if two put it in opposite orders, each by more than any stated margin, and it's otherwise too close to tell if one is within that margin. Signs are counted likewise. A percentage is null where the mean size is within the margin. Agreement between methods doesn't show that they're right.", "quantities": [{"quantity": "the least kick that takes it off, in eV", "methods_and_checks": ["Molecular dynamics in r²SCAN in VASP, on few k-points, with each threshold found to within 3%. Where surfaces are compared, each has one site, chosen for its few bonds to the host, and beside a foreign atom if any is. It needn't be the easiest site. A group's atoms all get the same velocity, and the threshold for a recoil of just one of them could be quite different. A sample was searched again in other functionals. Three thresholds in r²SCAN were checked against electron-beam damage. A threshold's largest part is the energy to free an atom, which was checked by 24 elements' cohesive energies, without zero-point or spin–orbit terms. In r²SCAN those are a mean of 0.36 eV (6%) off, and the differences between elements 0.51 eV (25%), of which 94% have the right sign. The three thresholds meet the marks that were set beforehand, and those differences miss theirs, of 20%. Neither check has a surface of this sort, so it's unchecked."], "members": [{"member": "0°", "r²SCAN": 8.65}, {"member": "25°", "r²SCAN": 9.97}, {"member": "50°", "note": "Its own record lists doubts.", "r²SCAN": 10.8}]}, {"quantity": "the frozen removal energy, in eV", "methods_and_checks": ["In VASP, on few k-points. The energy to take the kicked atoms far away with every atom frozen, theirs and the slab's, as single points on the r²SCAN structure. The slab and the free atoms are each neutral, and each the lowest that a few starting spins led to. The other methods start from r²SCAN's electronic states, and only rVV10 has long-range dispersion. Nothing relaxes, so it's more than a desorption energy. It can't be measured."], "members": [{"member": "0°", "r²SCAN": 8.17, "r²SCAN+rVV10": 8.27, "PBEsol": 8.54, "RPBE": 7.58, "HSE06": 8.02}, {"member": "25°", "r²SCAN": 8.17, "r²SCAN+rVV10": 8.27, "PBEsol": 8.54, "RPBE": 7.58, "HSE06": 8.02}, {"member": "50°", "note": "Its own record lists doubts.", "r²SCAN": 8.17, "r²SCAN+rVV10": 8.27, "PBEsol": 8.54, "RPBE": 7.58, "HSE06": 8.02}], "agreement": {"margin": 0.1, "all methods": {"on_each_member's_sign": {"agree": 3, "disagree": 0}, "on_each_pair's_order": {"agree": 0, "disagree": 0, "too_close_to_tell": 3}}, "r²SCAN+rVV10 against r²SCAN": {"on_each_member's_sign": {"agree": 3, "disagree": 0}, "on_each_pair's_order": {"agree": 0, "disagree": 0, "too_close_to_tell": 3}, "mean_difference": 0.1, "mean_absolute_difference_as_percent_of_the_mean_size": 1.2, "mean_absolute_difference_in_changes_between_members_as_percent_of_their_mean_size": null}, "PBEsol against r²SCAN": {"on_each_member's_sign": {"agree": 3, "disagree": 0}, "on_each_pair's_order": {"agree": 0, "disagree": 0, "too_close_to_tell": 3}, "mean_difference": 0.37, "mean_absolute_difference_as_percent_of_the_mean_size": 4.5, "mean_absolute_difference_in_changes_between_members_as_percent_of_their_mean_size": null}, "RPBE against r²SCAN": {"on_each_member's_sign": {"agree": 3, "disagree": 0}, "on_each_pair's_order": {"agree": 0, "disagree": 0, "too_close_to_tell": 3}, "mean_difference": -0.59, "mean_absolute_difference_as_percent_of_the_mean_size": 7.2, "mean_absolute_difference_in_changes_between_members_as_percent_of_their_mean_size": null}, "HSE06 against r²SCAN": {"on_each_member's_sign": {"agree": 3, "disagree": 0}, "on_each_pair's_order": {"agree": 0, "disagree": 0, "too_close_to_tell": 3}, "mean_difference": -0.15, "mean_absolute_difference_as_percent_of_the_mean_size": 1.8, "mean_absolute_difference_in_changes_between_members_as_percent_of_their_mean_size": null}}}]}